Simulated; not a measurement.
{"formula": "Li5NBr2", "space_group": "Immm", "property": "Bader charges", "method": {"name": "r²SCAN, with Bader's analysis of the density", "program": "our DFT code", "known_error": "In our tests on over 100 crystals, our DFT code's and VASP's mean charges of an element differed by 0.01 e in the median, and by about 0.3 e at most, in perchlorates, where our DFT code's match a calculation with all the electrons."}, "notes": ["A Bader charge is not an oxidation state: in a salt it's usually smaller, and in an alloy it also counts how the atoms share the space.", "Our own script averages the atoms' charges, and gives any maximum of the density on a bond between two like atoms of a non-metal or metalloid to those atoms.", "The remaining notes are on the crystal's structure and ground state.", "The gap in r²SCAN is typically 20 to 30% too narrow, by our tests."], "structure": {"cell": {"a": 3.891, "b": 6.02, "c": 11.733}, "sites": [["Li", "2a", 0, 0, 0], ["Li", "8l", 0, 0.2836, 0.3807], ["N", "2b", 0, 0.5, 0.5], ["Br", "4j", 0.5, 0, 0.3259]], "relaxed_in": "r²SCAN", "starting_structure": "a calculated one from the Materials Project"}, "values": {"mean_charges_e": {"Li": 0.88, "N": -2.48, "Br": -0.95}, "mean_basin_volumes_Å3": {"Li": 3.8, "N": 34.1, "Br": 42.1}}, "ground_state": {"method": "r²SCAN", "program": "our DFT code", "energy_above_hull_meV_per_atom": 0, "magnetic_order": "none"}, "notes_on_the_results": {"notes": ["The remaining notes are on the crystal's structure and ground state.", "An estimate puts this formula's other structure higher. It rests on a stored DFT result in our DFT code's r²SCAN+rVV10, shifted by a fit to the scale of our DFT code's r²SCAN. Only the shift depends on a structure that a learned potential relaxed."]}, "run_times": {"this_property": ["Our DFT code, r²SCAN single point with Bader charges (8 atoms, 288 k-points): 7 s on 4 vCPUs (AMD EPYC)."]}}